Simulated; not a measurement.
{"formula": "KUCl4", "space_group": "C2/c", "property": "effective masses", "method": {"name": "r²SCAN+U without spin–orbit coupling or phonons, as the bare bands' conductivity masses, averaged over each edge's carriers at 300 K", "program": "The DFT code and BoltzTraP2 26.3.1", "known_error": "We have no test on magnets or on f bands, whose masses depend strongly on the functional and the U."}, "notes": ["A carrier's mass is the harmonic mean over directions.", "The distance to the next band is the least at one k-point, among the states within 0.1 eV of the edge.", "A density-of-states mass is that of one band with both spins which would hold as many carriers.", "The moments are held in their order, which a real crystal may have lost at 300 K. Another order, even of nearly the same energy, can halve or double a heavy mass.", "Values are capped at 50 mₑ. A heavier mass is only rough, and the interpolation's noise can make it far too light.", "These masses can depend strongly on the U, and with the same U two codes differed by a quarter in one of our tests. Real carriers in such a crystal may hop as small polarons, which are left out.", "In reality an actinide's 5f bands are much changed by spin–orbit coupling and by correlation, which are left out, so the figures for any edge that is made of them are only a rough guide.", "Coordinates of k are in the reciprocal axes of the conventional cell.", "The remaining notes are on the crystal's structure and ground state.", "The ground state's moments on uranium are the spins alone, without the orbital moments that spin–orbit coupling brings. The real moments on uranium, and their order, may be quite different, or they may vanish.", "The ground state's two gaps alone don't show whether spin–orbit coupling has inverted the bands.", "In our tests on UO₂, CeO₂ and CeF₃, the gap in r²SCAN+U was about 1 to 3 eV too narrow (against the measured gaps in Chen and Kaltsoyannis, J. Phys. Chem. C 126, 11426, 2022; Lukens et al., Chemical Science, 2023; and Itoh et al., Journal of Luminescence, 2009).", "r²SCAN+U can choose the wrong magnetic order, or give one to a crystal that really has none."], "caution": "Some of these results are doubtful; see the notes after them.", "structure": {"cell": {"a": 9.316, "b": 13.415, "c": 6.865, "beta": 123.1}, "sites": [["K", "4e", 0, 0.1399, 0.25], ["U", "4e", 0, 0.5049, 0.25], ["Cl", "8f", 0.0941, 0.3367, 0.5606], ["Cl", "8f", 0.2186, 0.054, 0.7852]], "relaxed_in": "r²SCAN+U (U = 1 eV on uranium)", "starting_structure": "a calculated one from the Alexandria database"}, "values": {"electron_mass_mₑ": 0.33, "electron_masses_by_direction_mₑ": {"along c": 0.11, "normal to the bc plane": "over 50", "along b": "over 50"}, "electron_density_of_states_mass_mₑ": 2.9, "effective_density_of_conduction_states_at_300_K_per_cm3": 1.2e+20, "conduction_bottom_at": "zone-boundary point k = (0.5, 0.5, 0)", "distance_to_the_next_conduction_band_of_its_spin_eV": 1.32, "distance_to_the_conduction_bottom_of_the_other_spin_eV": 1.12, "hole_mass_mₑ": 0.47, "hole_masses_by_direction_mₑ": {"along c": 0.16, "normal to the bc plane": 13, "along b": 36}, "hole_density_of_states_mass_mₑ": 2.2, "effective_density_of_valence_states_at_300_K_per_cm3": 8.1e+19, "valence_top_at": "zone-boundary point k = (0.5, 0.5, 0)", "distance_to_the_next_valence_band_of_its_spin_eV": 0.08, "distance_to_the_valence_top_of_the_other_spin_eV": 2.27}, "ground_state": {"method": "r²SCAN+U", "program": "dft", "energy_above_hull_meV_per_atom": 93, "magnetic_order": "ferromagnetic", "kind_of_order_is_decided_in_this_method": false}, "notes_on_the_results": {"notes": ["Electrons, whose edge lies at the zone-boundary point k = (0.5, 0.5, 0): 0.11 mₑ along c, 690 normal to the bc plane and 2100 along b, with a harmonic mean of 0.33. Their density-of-states mass, that of one band with both spins which would hold as many carriers as all their valleys do, is 2.91 mₑ. At the edge's own wavevector, the next band of its spin lies 1.42 eV higher. Among the states within 0.1 eV of the edge, that vertical distance falls to about 1.32 eV. The other spin's edge lies about 1.12 eV higher.", "The gap of these bands, 0.34 eV, is well under HSE06's, 0.85, so a light band's mass is probably too light.", "The remaining notes are on the crystal's structure and ground state.", "The crystal lies 93 meV per atom above another structure of this formula, one from our own calculations in space group Pnma.", "The magnetic order is undecided, since the lowest states are too close to rank with confidence."]}, "run_times": {"this_property": ["r²SCAN+U single point with band energies, 7 runs (12 atoms, 120 k-points, spin-polarised): from 47 s to 2.0 min (both of those: bands at 320 k-points) on 16 vCPUs, summing to 9.5 min.", "BoltzTraP2, band interpolation and Boltzmann transport (12 atoms, 6 bands, 768 irreducible k-points): 21 s on 4 vCPUs (Intel Xeon).", "Together these used 2.6 vCPU-hours."]}}